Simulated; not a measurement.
{"formula": "BaAgF5", "space_group": "C2/c", "property": "magnetic ground state among collinear orders", "method": {"name": "r²SCAN", "program": "dft", "known_error": "On insulators without a U in our tests, it told rightly whether a magnet has a net moment or is an antiferromagnet in 124 of 135, missed measured ordered moments by 0.4 μB on average, and gave an order to 9 of 22 that really have none. Its competing phases and elements may have used any of our builds. Put on one zero, their energies agreed within 0.13 meV per atom in nine of ten, but about one magnetic run in fifty ended in another state."}, "notes": ["In our tests on oxides and fluorides of Cu or Ag that is beyond divalent, the gap in r²SCAN was typically 45 to 65% narrower than HSE06's, which may itself be too wide."], "structure": {"cell": {"a": 8.69, "b": 5.386, "c": 9.977, "beta": 113.69}, "sites": [["Ag", "4a", 0, 0, 0], ["Ba", "4e", 0, 0.471, 0.25], ["F", "4e", 0, 0.9672, 0.25], ["F", "8f", 0.1255, 0.3075, 0.5512], ["F", "8f", 0.1952, 0.1926, 0.1189]], "relaxed_in": "r²SCAN", "starting_structure": "a calculated one from the Alexandria database"}, "values": {"magnetic_order": "none", "kind_of_order_is_decided_in_this_method": true, "net_moment_μB_per_formula_unit": 0.0}, "ground_state": {"method": "r²SCAN", "program": "dft", "energy_above_hull_meV_per_atom": 35}, "notes_on_the_results": {"notes": ["Another structure of this formula, one built by analogy with a form of BaYF₅, in space group P-1, lies 28 meV per atom below the crystal.", "No moments survive from a start with parallel spins."]}}